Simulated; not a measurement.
{"step": "Al(CH3CH(CH3)O)Cl* → Al(CH3CH(CH3)O)* + Cl*", "face": "γ-TiAl(110)", "about": "Part of a network of reactions for the thermal atomic layer deposition of TiAl on itself. The slab was cut from the crystal at rev-vdW-DF2's lattice (a = 2.808, c = 4.064 Å), and is 8.4 Å thick, with its lowest 57% of atoms held and Al outermost. Its indices are those of the usual four-atom cell, whose a is √2 times that one. In rev-vdW-DF2 it had the lowest surface energy, by only 1 to 3%, of 8 endings of 5 low-index faces that aren't polar, each in its smallest cell, at chemical potentials midway between those of the film's equilibria with its two neighbouring solids. In rev-vdW-DF2's tests of this slab with Cl, CO and an adatom, a finer k-mesh than the energies' moved an energy of adsorption by up to 0.02 eV (1.3%), a wider cell (where the site was the same) by 0.02 eV (1.4%), and more held layers by 0.09 eV (6.0%), where the percentages are of those energies' mean size. The film is taken to be this form of the crystal, though it may grow in another, or be amorphous. The clean slab has no moment in rev-vdW-DF2, but r²SCAN+rVV10 has a magnetic state that is 5 meV an atom lower, which isn't used.", "method": "Plane-wave PAW DFT in our DFT code. rev-vdW-DF2 made the structures and vibrations, from starts that learned potentials proposed, and r²SCAN+rVV10, optB88-vdW and RPBE are single points on those structures. optB88-vdW is close kin to rev-vdW-DF2, so their agreement shows little, and RPBE has no dispersion, so it binds large fragments too weakly. A star marks what is adsorbed. Each fragment is alone in its cell on a clean face, where a film that grows is crowded and rough. Energies are electronic, with no zero-point energy unless they say so. The slab is Al48Ti36, with its lowest 48 atoms held, in a cell of 1.37 nm² by 27.5 Å, with a dipole correction. Its k-mesh is 2×2 shifted for structures and 3×3 for energies, which are extrapolated from a Gaussian smearing of 0.2 eV. Each energy had a search for lower electronic states. rev-vdW-DF2's also tested for a magnet, and the other methods have spin only where it found one. Wavenumbers are with the slab held still, so by the reduced mass the stretch of a bond to one of its atoms is too low, by up to about half where that atom is much the lighter. Reactants and products are each at their lowest found, and apart, from runs that aren't among those timed here. Atoms count as bonded within 1.22 times the sum of their covalent radii plus 0.1 Å, and hollows of different stacking aren't told apart.", "search": "The learned potential PET-MAD began 18 scans and 40 guesses with the bonds half made, and refined the lowest, which it also tried at 24 other places. Another learned potential climbed from 32 copies of the lowest tops. DFT tried 4 of the lowest paths, and a lower one may exist. Moves between sites and conformers are taken to be faster than the step. One calculator jumped between all these structures, which is the likely cause of any warning on its trajectory's energy.", "known_errors": ["Against 15 barriers of small molecules on Ru, Rh, Ir and NiAl, derived from measurements (three are those of functionals that match molecular beams, one of them RPBE), the mean absolute error was 0.41 eV (46% of the mean size) in rev-vdW-DF2, 0.50 (55%) in r²SCAN+rVV10, 0.35 (39%) in optB88-vdW and 0.16 (18%) in RPBE. On average rev-vdW-DF2 put the 7 from the gas 0.56 eV (77%) too low, the 5 splittings on the surface 0.29 eV (31%) too low and the 3 recombinations 0.28 eV (22%) too high. In rev-vdW-DF2, 29 differences between them of over 0.2 eV (0.87 on average) were 58% off, and 86% had the right sign. So rev-vdW-DF2 missed our pass mark (0.2 eV and 25%, with differences under 50% off and 85% right in sign). RPBE met it. Trends between faces are barely tested. No measured case had a halogen, a precursor or a large ligand, or was on Mo or a silicide.", "In all 26 whole reactions that were checked against tabulated enthalpies (of metal halides, carbonyls and RuO₄), all four methods put the way from the gaseous precursor to the film too far uphill, by a mean 1.6 to 1.9 eV a molecule (47% to 57% of the mean size). Their spread doesn't show this error, and how it's shared among the steps is unknown.", "A random 162 steps were searched again on PET-MAD alone, about three times as hard and from another seed. In rev-vdW-DF2 its top was over 0.1 eV lower (about 14% of a typical barrier) in 24, and that much higher in 11. Only 10 of the lower ones were converged saddles that lead to the products, and those were at most 0.5 eV lower.", "As a test of the program alone, VASP made r²SCAN+rVV10 single points on the same structures for 1099 steps of smaller fragments without spin. Its barriers differed from our DFT code's by a mean 0.004 eV (0.6% of their mean size), and by at most 0.03."], "outcome": "The top is a saddle that was converged on DFT's forces, with a negative curvature along its mode. DFT relaxations from its two sides gave the structures before and after it. Those could stop at 0.05 eV/Å, so either may be a shelf and no true minimum.", "top_above_the_reactants_eV": {"rev-vdW-DF2": 0.85, "r²SCAN+rVV10": 0.94, "optB88-vdW": 0.87, "RPBE": 0.67, "range": "0.27 eV, 32% of their mean size (0.09 eV without RPBE)"}, "reaction_energy_eV": {"rev-vdW-DF2": 0.83, "r²SCAN+rVV10": 0.91, "optB88-vdW": 0.86, "RPBE": 0.65, "range": "0.26 eV, 32% of their mean size (0.08 eV without RPBE)", "signs": "agree"}, "rates": {"about": "By transition-state theory, at kT/h over the highest in free energy of the top and the two sides, with no tunnelling, diffusion or count of equivalent paths. Where two fragments meet, a constant is per site, and is to be multiplied by both coverages. The adsorbate's atoms vibrate harmonically on a rigid slab, with imaginary modes and those under 50 cm⁻¹ raised to that, which understates the entropy of what is loosely bound.", "°C": [200, 300, 400], "forward": {"rev-vdW-DF2_zero_point_change_to_the_top_eV": -0.02, "rev-vdW-DF2_prefactor_over_the_top_at_300_°C_per_s": "1.3e+13", "log10_rate_constant_per_s": {"rev-vdW-DF2": [4.3, 5.9, 7.0], "r²SCAN+rVV10": [3.3, 5.1, 6.3], "optB88-vdW": [4.0, 5.7, 6.8], "RPBE": [6.2, 7.5, 8.3], "range": [2.9, 2.4, 2.0], "range_without_RPBE": [1.0, 0.8, 0.7]}}, "backward": {"rev-vdW-DF2_zero_point_change_to_the_top_eV": 0.0, "rev-vdW-DF2_prefactor_over_the_top_at_300_°C_per_s": "2.2e+12", "log10_rate_constant_per_s": {"rev-vdW-DF2": [12.1, 12.2, 12.2], "r²SCAN+rVV10": [12.0, 12.1, 12.1], "optB88-vdW": [12.2, 12.3, 12.3], "RPBE": [12.1, 12.2, 12.2], "range": [0.2, 0.2, 0.2], "range_without_RPBE": [0.2, 0.2, 0.2]}}}, "in_rev-vdW-DF2": {"apart": {"Al(CH3CH(CH3)O)Cl*": "Al to 4 Al and 1 Ti; O to 1 Al", "Al(CH3CH(CH3)O)*": "Al to 4 Al and 1 Ti", "Cl*": "Cl to 2 Al"}, "along_the_path": {"before": {"eV_against_the_top_on_the_structures_mesh": -0.84, "parting_Al1–Cl13_Å": 2.16, "bonded": "Al to 4 Al and 1 Ti; O to 1 Al"}, "top": {"eV_against_the_top_on_the_structures_mesh": 0.0, "parting_Al1–Cl13_Å": 3.39, "bonded": "Al to 4 Al and 1 Ti; Cl to 1 Al"}, "after": {"eV_against_the_top_on_the_structures_mesh": -0.04, "parting_Al1–Cl13_Å": 3.68, "bonded": "Al to 4 Al and 1 Ti; Cl to 2 Al"}}, "at_the_top": {"bonds_to_the_slab_Å": {"Al1–Ti(s)": [2.54], "Al1–Al(s)": [2.79, 2.82, 2.89, 2.91], "Cl13–Al(s)": [2.29]}, "own_bonds_Å": {"C2–C6": 1.52, "C6–C8": 1.52, "Al1–O12": 1.69, "C6–O12": 1.43}, "bader_charge_e": -0.98, "bader_charges_e": {"Al1": 0.68, "C2": 0.01, "C6": 0.54, "C8": 0.03, "O12": -1.38, "Cl13": -0.84}, "work_function_eV": {"clean": 4.29, "with_it": 4.36}, "d_band_centre_of_the_bonded_atoms_when_clean_eV": 1.13, "largest_move_of_a_slab_atom_Å": 0.19, "wavenumbers_cm-1": "44i 12 43 54 59 67 103 132 157 209 234 239 275 351 412 460 663 853 898 913 1021 1119 1129 1148 1316 1320 1342 1361 1426 1429 1441 1452 2896 2920 2943 2986 3003 3014 3025", "structure_Å": "Al1 0.00 0.00 1.23; C2 -1.86 1.02 3.90; H3 -2.48 0.53 3.13; H4 -1.65 2.05 3.59; H5 -2.45 1.05 4.83; C6 -0.56 0.25 4.11; H7 -0.80 -0.79 4.39; C8 0.31 0.88 5.19; H9 -0.21 0.88 6.16; H10 0.56 1.92 4.92; H11 1.25 0.32 5.30; O12 0.20 0.21 2.90; Cl13 -2.09 -2.50 2.18; Ti(s) -0.07 -0.16 -1.31; Al(s) 2.10 -1.55 -0.01; Al(s) -2.20 -1.54 0.10; Al(s) 2.15 1.25 -0.02; Al(s) -2.19 1.26 -0.02"}}, "run_times": ["a search for a fragment's poses with the learned potential PET-MAD (97 atoms): 985 s on 16 vCPUs (Intel Xeon).", "a search for a step's saddles with the learned potential PET-MAD (97 atoms): 1,512 s on 16 vCPUs (Intel Xeon).", "rev-vdW-DF2 search for a saddle and its ends in our DFT code, with the learned potential PET-MAD choosing the steps, 2 runs (97 atoms): 478 to 2,061 s each on 16 vCPUs (AMD EPYC, Intel Xeon).", "rev-vdW-DF2 relaxation of a slab in our DFT code (84 atoms): 24 s on 16 vCPUs (AMD EPYC).", "rev-vdW-DF2 single point on a slab in our DFT code, with a search for lower electronic states, 3 runs (84 to 97 atoms): 22 to 315 s each on 16 vCPUs (AMD EPYC).", "r²SCAN+rVV10 single point on a slab in our DFT code, with a search for lower electronic states, 2 runs (84 to 97 atoms): 122 to 452 s each on 16 vCPUs (AMD EPYC, Intel Xeon).", "optB88-vdW single point on a slab in our DFT code, with a search for lower electronic states, 2 runs (84 to 97 atoms): 37 to 74 s each on 16 vCPUs (AMD EPYC, Intel Xeon).", "RPBE single point on a slab in our DFT code, with a search for lower electronic states, 2 runs (84 to 97 atoms): 27 to 62 s each on 16 vCPUs (AMD EPYC).", "searches for saddles and their ends with a learned potential, and not DFT (97 atoms): 9 s on one shared H100.", "rev-vdW-DF2 force constants of an adsorbate by finite differences in our DFT code, 3 runs (97 atoms): 477 to 1,219 s each on 16 vCPUs (AMD EPYC)."]}